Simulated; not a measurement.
{"series": "Ions by the loss of Br from TaCl₃₋ₙBrₙ, in the gas", "what_changes": "the number of Cl ligands that Br replaces, n", "about": "These values are gathered from the members' own records, and the series may have further members that aren't given here. A pair of members is compared in the methods that have both. The methods disagree on it if two put it in opposite orders, each by more than any stated margin, and it's otherwise too close to tell if one is within that margin. Signs are counted likewise. A percentage is null where the mean size is within the margin. Agreement between methods doesn't show that they're right.", "quantities": [{"quantity": "the threshold at 0 K of dissociative attachment, with the electron on what is lost, in eV", "methods_and_checks": ["A threshold is the least energy that an electron has to bring for the parts at rest, with no barrier or resonance calculated, and a negative one means that the step gives out energy. Single points in PySCF, in a triple-zeta basis with diffuse functions (quadruple zeta for CCSD(T)), on ωB97X-D3(BJ) structures, with a shared spin–orbit shift and, unless the value is vertical, zero-point energy. A member may never have been made. Each ion has the lowest form that any start reached. Other isomers weren't searched for, and may lie lower. Thresholds of attachment aren't checked against measurements."], "members": [{"member": "e⁻ + TaCl2Br → TaCl2 + Br⁻", "note": "The methods disagree on the spin of TaCl2Br: the singlet is lower in ωB97M-V, by up to 0.04 eV. The relaxed TaCl2Br is taken as the triplet in every method. The methods disagree on the spin of TaCl2: the doublet is lower in ωB97M-V, by up to 0.03 eV. The relaxed TaCl2 is taken as the quartet in every method.", "ωB97M-V": 0.81, "PBE0-D3(BJ)": 0.8, "r²SCAN-D4": 0.83, "B2GP-PLYP-D3(BJ)": 0.89, "CCSD(T)": 0.72}, {"member": "e⁻ + TaClBr2 → TaClBr + Br⁻", "note": "The methods disagree on the spin of TaClBr2: the singlet is lower in ωB97M-V, by up to 0.02 eV. The relaxed TaClBr2 is taken as the triplet in every method. The methods disagree on the spin of TaClBr: the doublet is lower in ωB97M-V, by up to 0.02 eV. The relaxed TaClBr is taken as the quartet in every method.", "ωB97M-V": 0.82, "PBE0-D3(BJ)": 0.81, "r²SCAN-D4": 0.84, "B2GP-PLYP-D3(BJ)": 0.9, "CCSD(T)": 0.73}], "agreement": {"margin": 0.05, "all methods": {"on_each_member's_sign": {"agree": 2, "disagree": 0}, "on_each_pair's_order": {"agree": 0, "disagree": 0, "too_close_to_tell": 1}}, "PBE0-D3(BJ) against ωB97M-V": {"on_each_member's_sign": {"agree": 2, "disagree": 0}, "on_each_pair's_order": {"agree": 0, "disagree": 0, "too_close_to_tell": 1}, "mean_difference": -0.01, "mean_absolute_difference_as_percent_of_the_mean_size": 1.2, "mean_absolute_difference_in_changes_between_members_as_percent_of_their_mean_size": null}, "r²SCAN-D4 against ωB97M-V": {"on_each_member's_sign": {"agree": 2, "disagree": 0}, "on_each_pair's_order": {"agree": 0, "disagree": 0, "too_close_to_tell": 1}, "mean_difference": 0.02, "mean_absolute_difference_as_percent_of_the_mean_size": 2.5, "mean_absolute_difference_in_changes_between_members_as_percent_of_their_mean_size": null}, "B2GP-PLYP-D3(BJ) against ωB97M-V": {"on_each_member's_sign": {"agree": 2, "disagree": 0}, "on_each_pair's_order": {"agree": 0, "disagree": 0, "too_close_to_tell": 1}, "mean_difference": 0.08, "mean_absolute_difference_as_percent_of_the_mean_size": 9.8, "mean_absolute_difference_in_changes_between_members_as_percent_of_their_mean_size": null}, "CCSD(T) against ωB97M-V": {"on_each_member's_sign": {"agree": 2, "disagree": 0}, "on_each_pair's_order": {"agree": 0, "disagree": 0, "too_close_to_tell": 1}, "mean_difference": -0.09, "mean_absolute_difference_as_percent_of_the_mean_size": 11.0, "mean_absolute_difference_in_changes_between_members_as_percent_of_their_mean_size": null}}}, {"quantity": "the threshold at 0 K of dissociative ionisation, in eV", "methods_and_checks": ["A threshold is the least energy that an electron has to bring for the parts at rest, with no barrier or resonance calculated, and a negative one means that the step gives out energy. Single points in PySCF, in a triple-zeta basis with diffuse functions (quadruple zeta for CCSD(T)), on ωB97X-D3(BJ) structures, with a shared spin–orbit shift and, unless the value is vertical, zero-point energy. A member may never have been made. Each ion has the lowest form that any start reached. Other isomers weren't searched for, and may lie lower. The check that follows covers only the members that are marked as within it. On 16 measured thresholds of dissociative ionisation (of halomethanes, three hydrides and three carbonyls), ωB97M-V is off by a mean of 0.25 eV (2.1%), which passes the limit of 3% that was set beforehand, as do its trends."], "members": [{"member": "e⁻ + TaCl2Br → TaCl2⁺ + Br + 2 e⁻", "note": "The methods disagree on the spin of TaCl2Br: the singlet is lower in ωB97M-V, by up to 0.04 eV. The relaxed TaCl2Br is taken as the triplet in every method.", "ωB97M-V": 11.76, "PBE0-D3(BJ)": 11.82, "r²SCAN-D4": 11.85, "B2GP-PLYP-D3(BJ)": 11.83, "CCSD(T)": 11.81}, {"member": "e⁻ + TaClBr2 → TaClBr⁺ + Br + 2 e⁻", "note": "The methods disagree on the spin of TaClBr2: the singlet is lower in ωB97M-V, by up to 0.02 eV. The relaxed TaClBr2 is taken as the triplet in every method.", "ωB97M-V": 11.69, "PBE0-D3(BJ)": 11.74, "r²SCAN-D4": 11.77, "B2GP-PLYP-D3(BJ)": 11.74, "CCSD(T)": 11.73}], "agreement": {"margin": 0.05, "all methods": {"on_each_member's_sign": {"agree": 2, "disagree": 0}, "on_each_pair's_order": {"agree": 1, "disagree": 0}}, "PBE0-D3(BJ) against ωB97M-V": {"on_each_member's_sign": {"agree": 2, "disagree": 0}, "on_each_pair's_order": {"agree": 1, "disagree": 0}, "mean_difference": 0.055, "mean_absolute_difference_as_percent_of_the_mean_size": 0.5, "mean_absolute_difference_in_changes_between_members_as_percent_of_their_mean_size": 14.3}, "r²SCAN-D4 against ωB97M-V": {"on_each_member's_sign": {"agree": 2, "disagree": 0}, "on_each_pair's_order": {"agree": 1, "disagree": 0}, "mean_difference": 0.085, "mean_absolute_difference_as_percent_of_the_mean_size": 0.7, "mean_absolute_difference_in_changes_between_members_as_percent_of_their_mean_size": 14.3}, "B2GP-PLYP-D3(BJ) against ωB97M-V": {"on_each_member's_sign": {"agree": 2, "disagree": 0}, "on_each_pair's_order": {"agree": 1, "disagree": 0}, "mean_difference": 0.06, "mean_absolute_difference_as_percent_of_the_mean_size": 0.5, "mean_absolute_difference_in_changes_between_members_as_percent_of_their_mean_size": 28.6}, "CCSD(T) against ωB97M-V": {"on_each_member's_sign": {"agree": 2, "disagree": 0}, "on_each_pair's_order": {"agree": 1, "disagree": 0}, "mean_difference": 0.045, "mean_absolute_difference_as_percent_of_the_mean_size": 0.4, "mean_absolute_difference_in_changes_between_members_as_percent_of_their_mean_size": 14.3}}}, {"quantity": "the threshold at 0 K of dissociative attachment, with the electron on what remains, in eV", "methods_and_checks": ["A threshold is the least energy that an electron has to bring for the parts at rest, with no barrier or resonance calculated, and a negative one means that the step gives out energy. Single points in PySCF, in a triple-zeta basis with diffuse functions (quadruple zeta for CCSD(T)), on ωB97X-D3(BJ) structures, with a shared spin–orbit shift and, unless the value is vertical, zero-point energy. A member may never have been made. Each ion has the lowest form that any start reached. Other isomers weren't searched for, and may lie lower. Thresholds of attachment aren't checked against measurements."], "members": [{"member": "e⁻ + TaCl2Br → TaCl2⁻ + Br", "note": "The methods disagree on the spin of TaCl2Br: the singlet is lower in ωB97M-V, by up to 0.04 eV. The relaxed TaCl2Br is taken as the triplet in every method. The methods disagree on the spin of TaCl2⁻: the singlet is lower in r²SCAN-D4, by up to 0.10 eV. The relaxed TaCl2⁻ is taken as the triplet in every method.", "ωB97M-V": 2.34, "PBE0-D3(BJ)": 2.72, "r²SCAN-D4": 2.96, "B2GP-PLYP-D3(BJ)": 2.56, "CCSD(T)": 2.37}, {"member": "e⁻ + TaClBr2 → TaClBr⁻ + Br", "note": "The methods disagree on the spin of TaClBr2: the singlet is lower in ωB97M-V, by up to 0.02 eV. The relaxed TaClBr2 is taken as the triplet in every method. The methods disagree on the spin of TaClBr⁻: the singlet is lower in r²SCAN-D4, by up to 0.09 eV. The relaxed TaClBr⁻ is taken as the triplet in every method.", "ωB97M-V": 2.31, "PBE0-D3(BJ)": 2.7, "r²SCAN-D4": 2.93, "B2GP-PLYP-D3(BJ)": 2.55, "CCSD(T)": 2.36}], "agreement": {"margin": 0.05, "all methods": {"on_each_member's_sign": {"agree": 2, "disagree": 0}, "on_each_pair's_order": {"agree": 0, "disagree": 0, "too_close_to_tell": 1}}, "PBE0-D3(BJ) against ωB97M-V": {"on_each_member's_sign": {"agree": 2, "disagree": 0}, "on_each_pair's_order": {"agree": 0, "disagree": 0, "too_close_to_tell": 1}, "mean_difference": 0.385, "mean_absolute_difference_as_percent_of_the_mean_size": 16.6, "mean_absolute_difference_in_changes_between_members_as_percent_of_their_mean_size": null}, "r²SCAN-D4 against ωB97M-V": {"on_each_member's_sign": {"agree": 2, "disagree": 0}, "on_each_pair's_order": {"agree": 0, "disagree": 0, "too_close_to_tell": 1}, "mean_difference": 0.62, "mean_absolute_difference_as_percent_of_the_mean_size": 26.7, "mean_absolute_difference_in_changes_between_members_as_percent_of_their_mean_size": null}, "B2GP-PLYP-D3(BJ) against ωB97M-V": {"on_each_member's_sign": {"agree": 2, "disagree": 0}, "on_each_pair's_order": {"agree": 0, "disagree": 0, "too_close_to_tell": 1}, "mean_difference": 0.23, "mean_absolute_difference_as_percent_of_the_mean_size": 9.9, "mean_absolute_difference_in_changes_between_members_as_percent_of_their_mean_size": null}, "CCSD(T) against ωB97M-V": {"on_each_member's_sign": {"agree": 2, "disagree": 0}, "on_each_pair's_order": {"agree": 0, "disagree": 0, "too_close_to_tell": 1}, "mean_difference": 0.04, "mean_absolute_difference_as_percent_of_the_mean_size": 1.7, "mean_absolute_difference_in_changes_between_members_as_percent_of_their_mean_size": null}}}]}